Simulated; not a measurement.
{"formula": "Ca2PbSnCl8", "space_group": "P2/m", "property": "electric field gradients and quadrupole couplings", "method": {"name": "r²SCAN+rVV10", "program": "dft", "known_error": "In our tests on 74 crystals, 83 quadrupole couplings of various elements lay typically 10% from the measured ones, and within 25% four times in five, though small ones can be far off."}, "notes": ["The gradients are for atoms at rest. Vzz is the tensor's principal value of largest size. A coupling is the size of eQVzz/h, for the isotope's tabulated quadrupole moment Q (Stone, IAEA, INDC(NDS)-0833, 2021). A site's number counts its element's sites in the structure's order.", "Spin–orbit coupling is left out, which can move the gradients at and beside Pb and Sn. In our tests it moved some heavy elements' by next to nothing, and Bi's in Bi₂Se₃ by over half.", "We haven't compared a gradient at Pb with measurement, so the known error doesn't cover it.", "The remaining notes are on the crystal's structure and ground state.", "Without spin–orbit coupling, the gap in r²SCAN+rVV10 of a halide of Tl or Pb is typically about 10% too narrow.", "With spin–orbit coupling a gap in r²SCAN+rVV10 is usually too narrow, so it needn't be nearer the real one than the gap without."], "caution": "Some of these results are doubtful; see the notes after them.", "structure": {"cell": {"a": 6.322, "b": 8.418, "c": 6.563, "beta": 90.06}, "sites": [["Ca", "2i", 0, 0.2514, 0], ["Pb", "1g", 0.5, 0, 0.5], ["Sn", "1h", 0.5, 0.5, 0.5], ["Cl", "2m", 0.2353, 0, 0.1417], ["Cl", "2n", 0.2369, 0.5, 0.1473], ["Cl", "4o", 0.2431, 0.2539, 0.6573]], "relaxed_in": "r²SCAN+rVV10", "starting_structure": "a calculated one from the Alexandria database"}, "values": {"sites": {"Ca": {"Vzz_1e21_V_per_m2": 1.04, "asymmetry": 0.64, "isotope": "43Ca", "quadrupole_coupling_size_MHz": 1.03, "highest_NQR_line_MHz": 0.21}, "Pb": {"Vzz_1e21_V_per_m2": -3.84, "asymmetry": 0.9}, "Sn": {"Vzz_1e21_V_per_m2": -1.47, "asymmetry": 0.94}, "Cl1": {"Vzz_1e21_V_per_m2": -5.37, "asymmetry": 0.71, "Vzz_axis": "at 79° to its shortest bond (to Ca)", "isotope": "35Cl", "quadrupole_coupling_size_MHz": 10.6, "highest_NQR_line_MHz": 5.73}, "Cl2": {"Vzz_1e21_V_per_m2": -5.94, "asymmetry": 0.86, "Vzz_axis": "at 80° to its shortest bond (to Ca)", "isotope": "35Cl", "quadrupole_coupling_size_MHz": 11.7, "highest_NQR_line_MHz": 6.54}, "Cl3": {"Vzz_1e21_V_per_m2": -6.7, "asymmetry": 0.3, "Vzz_axis": "at 75° to its shortest bond (to Ca)", "isotope": "35Cl", "quadrupole_coupling_size_MHz": 13.2, "highest_NQR_line_MHz": 6.72}}}, "ground_state": {"method": "r²SCAN+rVV10", "program": "dft", "energy_above_hull_meV_per_atom": 50, "magnetic_order": "none"}, "notes_on_the_results": {"notes": ["By Löwdin's projections, Cl1's p orbital along the axis of Vzz holds 1.91 electrons, and the two across it 1.81 each on average; Cl2's p orbital along the axis of Vzz holds 1.91 electrons, and the two across it 1.81 each on average; Cl3's p orbital along the axis of Vzz holds 1.92 electrons, and the two across it 1.78 each on average. These counts move charge from anions to cations, so they compare only between sites with like neighbours, and to about 0.03 electron. In our tests an imbalance of under 0.2 electron followed the gradient poorly.", "Where the asymmetry is near 1, Vzz's sign and axis say little."]}, "run_times": {"this_property": ["r²SCAN+rVV10 single point with electric field gradients (12 atoms, 108 k-points): 14 s on 16 vCPUs (Intel Xeon).", "r²SCAN+rVV10 single point (12 atoms, 108 k-points): 13 s on 16 vCPUs (Intel Xeon).", "Together these used 7.2 vCPU-minutes."]}}